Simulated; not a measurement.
{"title": "On β-ZrF₄(100) with one added ZrF₄ unit, one Zr atom takes 3 C₂H₅ in exchange for the surface's halide", "sort": "ligand exchange", "process": "A model of a step in thermal atomic layer etching. Materials and reagents are varied systematically, so this pair needn't be a known or workable etch.", "surface": "β-ZrF₄(100) with one added ZrF₄ unit. The reacting atom is the added Zr. As prepared it has 6 F as neighbours, of which 2 F are terminal. But the starting surface here is a rebuilt form that a search found, 0.06 eV below the prepared one in r²SCAN+rVV10, in which the Zr atom has 6 F as neighbours.", "notation": "Each energy is that of its equation's right side less the left, so it's negative where energy is released. What isn't in square brackets is a gas.", "series": [{"series": "On fluorides and fluorinated surfaces, a metal atom takes 3 C₂H₅ in exchange for the surface's halide", "what_changes": "the surface", "here": "β-ZrF₄(100) with one added ZrF₄ unit"}, {"series": "On surfaces of ZrF₄, a metal atom takes 3 C₂H₅ in exchange for the surface's halide", "what_changes": "the face or the site", "here": "β-ZrF₄(100) with one added ZrF₄ unit"}, {"series": "On β-ZrF₄(100) with one added ZrF₄ unit, one Zr atom takes 3 of an anionic ligand in exchange for the surface's halide", "what_changes": "the ligand", "here": "C₂H₅"}, {"series": "On β-ZrF₄(100) with one added ZrF₄ unit, one Zr atom takes one C₂H₅ after another", "what_changes": "their number", "here": 3}], "method": {"slab": "The slab was cut from the crystal, at r²SCAN+rVV10's lattice, as a stoichiometric and nonpolar one whose ending the learned potential PET-MAD chose. Both its sides were relaxed in r²SCAN+rVV10 before its lowest atoms were held. One formula unit was then put on top, in the lowest place that the potential found, as a model of a rough surface. A search with that potential then led to a lower form of its top, which DFT confirmed and relaxed. For this record DFT relaxed all but the 54 held atoms of the slab's 165 (Zr₃₃F₁₃₂), in a periodic cell of 12.59 by 12.59 Å at 75° (1.54 nm²) that is 35 Å high.", "dft": "Plane-wave PAW DFT in our DFT code, with a cutoff of 570 eV (around which the plane waves fade out), the Γ point alone, Gaussian smearing of 0.02 eV and a dipole correction. Each gas is one molecule in a box, at the same cutoff. Structures were converged on r²SCAN+rVV10's own forces, to 0.03 eV/Å unless a doubt says otherwise, by our optimiser, in which a learned potential only chooses the next point. Each energy is then a single point with a search for lower electronic states, magnetic ones included. The values in HSE06-D3(BJ), rev-vdW-DF2, RPBE and ωB97M-V are such single points on r²SCAN+rVV10's structures, and not those methods' own minima or saddles. RPBE has no dispersion term, so can put a state that dispersion binds, as it does a large adsorbed molecule, far too high.", "search": "Each changed surface was searched with the potential PET-MAD-S 1.6, learned from r²SCAN without spin, with D3(BJ) added, in 432 to 480 relaxations from random starts, short hot dynamics, ligands placed anew and hops of anions. Only forms in which every ligand is whole and bonded to the reacting atom, and no other metal atom has moved by over 1.6 Å, were counted. Those counts include a deeper search, from new starts and with more moves of anions, for the surface with 2 C₂H₅ on its Zr atom and 2 F fewer, the surface with 3 C₂H₅ on its Zr atom and 3 F fewer and the surface without its Zr atom and 4 F. The vacancy was also searched without the limit on moves, which gained 0.1 eV at most. More starts were then made from these states' forms and their relatives' (with other ligands, or more or fewer, on this slab or a like one), and most were first relaxed and ranked with a second learned potential. Such a start led DFT to the given form of [the starting surface] and [the surface with 3 C₂H₅ on its Zr atom and 3 F fewer]. This record's counts and times leave out that ranking, and the starts that weren't kept. Molecules' shapes and spins were searched with the learned potential OrbMol-v2. DFT relaxed the lowest one or few of each, and its own lowest is given. A lower form may exist.", "crystal": "The bulk crystal is ZrF₄ in the space group C2/c, relaxed in r²SCAN+rVV10, with a 3×3×4 mesh of k-points."}, "known_errors": ["This sort missed our check against the temperatures at which chlorosilanes and TiCl₄ begin to etch fluoride powders, which tests only an order. Over 17 cases, the energy of an atom's whole removal from one flat face in r²SCAN+rVV10 put 28 of 38 like pairs (74%) in the measured order, where the mark was 75% and chance gives 50%. Those cases rest on seven slabs, and no other ligand or sort of surface was tested.", "A search with twice the effort and another seed led DFT to a form of one of the changed surfaces over 0.1 eV lower in 11 of 46 repeated cases (by up to 1.33 eV). Those repeats were made without any deeper search. On halides, slabs with 1.5 to 2.1 times the atoms changed 12 cases' energies by 0.076 eV on average (2.1% of their mean size), and by at most 0.22. VASP, on the same structures and where it found the same total moments, changed 26 cases' energies by 0.035 eV on average (1.3% of their mean size), and by at most 0.18. A finer k-mesh changed 24 cases' energies by 0.007 eV on average (0.2% of their mean size), and by at most 0.08.", "With two or more ligands on the atom, one search alone can miss a far lower form. ", "Molecules and crystals passed our check of the changes between like cases, against measured or tabulated enthalpies, which include the vibrations that these energies lack. r²SCAN+rVV10's mean errors, with their shares of the enthalpies' mean size, were 0.17 eV (5%) for 19 sublimations of halides, 0.10 eV (9%) for 13 gaseous dimers and adducts, 0.31 eV (33%) for 9 gas reactions that each exchange two to four F for Cl (half of it from InF₃ alone) and 0.33 eV (35%) for 4 reactions that form gaseous acetylacetonates. In the first two groups its values mostly lie above the enthalpies. On r²SCAN+rVV10's structures the four shares were 4, 8, 50 and 52% in HSE06-D3(BJ); 11, 10, 39 and 46% in rev-vdW-DF2; 43, 42, 41 and 53% in RPBE; 4, 5, 35 and 24% in ωB97M-V.", "Energies are electronic ones, extrapolated to no smearing, with no zero-point, thermal or entropy terms and no spin–orbit coupling. They hold for this slab and coverage, and the slab's size wasn't varied for this case.", "These are differences between minima. No barrier was calculated, nor any decomposition of the ligands, and each gas is the one written molecule, though some would condense or form larger ones."], "values": [{"quantity": "energy to take up the last ligand from its acid", "definition": "[the surface with 2 C₂H₅ on its Zr atom and 2 F fewer] + C₂H₆ → [the surface with 3 C₂H₅ on its Zr atom and 3 F fewer] + HF", "eV": {"r²SCAN+rVV10": 2.68, "HSE06-D3(BJ)": 2.47, "rev-vdW-DF2": 2.58, "RPBE": 2.91, "ωB97M-V": 2.66}, "agreement": "The 4 methods with dispersion agree on the sign, and span 0.21 eV, or 8% of r²SCAN+rVV10's value. RPBE, without dispersion, has the same sign as r²SCAN+rVV10."}, {"quantity": "energy for the atom to leave with its ligands", "definition": "[the surface with 3 C₂H₅ on its Zr atom and 3 F fewer] → [the surface without its Zr atom and 4 F] + ZrF(C₂H₅)₃", "eV": {"r²SCAN+rVV10": 2.56, "HSE06-D3(BJ)": 2.29, "rev-vdW-DF2": 1.86, "RPBE": -0.39, "ωB97M-V": 2.55}, "agreement": "The 4 methods with dispersion agree on the sign, and span 0.70 eV, or 27% of r²SCAN+rVV10's value. RPBE, without dispersion, has the opposite sign to r²SCAN+rVV10."}, {"quantity": "energy for the atom to leave as its plain halide", "definition": "[the starting surface] → [the surface without its Zr atom and 4 F] + ZrF₄", "eV": {"r²SCAN+rVV10": 2.1, "HSE06-D3(BJ)": 1.54, "rev-vdW-DF2": 1.21, "RPBE": -0.87, "ωB97M-V": 2.12}, "agreement": "The 4 methods with dispersion agree on the sign, and span 0.91 eV, or 43% of r²SCAN+rVV10's value. RPBE, without dispersion, has the opposite sign to r²SCAN+rVV10."}, {"quantity": "energy of the whole removal from this site", "definition": "[the starting surface] + 3 C₂H₆ → [the surface without its Zr atom and 4 F] + ZrF(C₂H₅)₃ + 3 HF", "eV": {"r²SCAN+rVV10": 9.7, "HSE06-D3(BJ)": 8.82, "rev-vdW-DF2": 8.67, "RPBE": 6.81, "ωB97M-V": 9.64}, "agreement": "The 4 methods with dispersion agree on the sign, and span 1.03 eV, or 11% of r²SCAN+rVV10's value. RPBE, without dispersion, has the same sign as r²SCAN+rVV10."}, {"quantity": "energy of the whole removal from the bulk crystal", "definition": "[one Zr atom's share of the bulk crystal] + 3 C₂H₆ → ZrF(C₂H₅)₃ + 3 HF", "eV": {"r²SCAN+rVV10": 10.19, "HSE06-D3(BJ)": 9.57, "rev-vdW-DF2": 9.35, "RPBE": 8.05, "ωB97M-V": 10.14}, "agreement": "The 4 methods with dispersion agree on the sign, and span 0.84 eV, or 8% of r²SCAN+rVV10's value. RPBE, without dispersion, has the same sign as r²SCAN+rVV10."}, {"quantity": "energy to take up the last ligand from another reagent", "definition": "[the surface with 2 C₂H₅ on its Zr atom and 2 F fewer] + Zn(C₂H₅)₂ → [the surface with 3 C₂H₅ on its Zr atom and 3 F fewer] + ZnF(C₂H₅)", "eV": {"r²SCAN+rVV10": 1.36, "HSE06-D3(BJ)": 1.25, "rev-vdW-DF2": 1.31, "RPBE": 1.63, "ωB97M-V": 1.4}, "agreement": "The 4 methods with dispersion agree on the sign, and span 0.15 eV, or 11% of r²SCAN+rVV10's value. RPBE, without dispersion, has the same sign as r²SCAN+rVV10."}, {"quantity": "energy of the whole removal from this site by that reagent", "definition": "[the starting surface] + 3 Zn(C₂H₅)₂ → [the surface without its Zr atom and 4 F] + ZrF(C₂H₅)₃ + 3 ZnF(C₂H₅)", "eV": {"r²SCAN+rVV10": 5.74, "HSE06-D3(BJ)": 5.16, "rev-vdW-DF2": 4.87, "RPBE": 2.96, "ωB97M-V": 5.85}, "agreement": "The 4 methods with dispersion agree on the sign, and span 0.98 eV, or 17% of r²SCAN+rVV10's value. RPBE, without dispersion, has the same sign as r²SCAN+rVV10."}], "notes": ["HSE06-D3(BJ), rev-vdW-DF2 and above all RPBE put the prepared surface below the rebuilt one, which shifts their values wherever only one side is rebuilt.", "In the search for the surface with 2 C₂H₅ on its Zr atom and 2 F fewer, the learned potential met a form 3.00 eV below its own lowest, in which a ligand broke up or bonded to another atom than a metal's, and which DFT didn't calculate. That potential is unreliable where electrons pass to such a metal: it put a hydride on ZrF₄ 2.2 eV lower with its H moved to an F, which in r²SCAN+rVV10 is 2.7 eV higher.", "With 2 C₂H₅, a form with a ligand on a neighbouring atom may lie lower.", "In the search for the surface with 3 C₂H₅ on its Zr atom and 3 F fewer, the learned potential met a form 2.18 eV below the given one, in which a ligand broke up or bonded to another atom than a metal's, and which DFT didn't calculate. That potential is unreliable where electrons pass to such a metal: it put a hydride on ZrF₄ 2.2 eV lower with its H moved to an F, which in r²SCAN+rVV10 is 2.7 eV higher.", "With 3 C₂H₅, a form with a ligand on a neighbouring atom may lie lower.", "With 3 C₂H₅, a ligand is mainly bonded to a neighbouring Zr atom."], "states": {"about": "All of these are r²SCAN+rVV10's, unless a key names another method. An atom's number is its place in the cell, and a bonded neighbour is any atom within about 1.3 times the sum of the covalent radii. A slab's gap and edges are those of the whole thin slab at its k-points, surface states and underside included, so they aren't the material's own. Where a molecule has no bound empty level, its LUMO is a state of its box. The dipole is the whole cell's, and is positive where its positive end is on top. Numbers differ from state to state. Positions are those of the reacting atom, its ligands and their bonded neighbours, or of the atoms around a vacancy, with the vacuum along +z.", "each": [{"state": "the starting surface", "formula": "Zr₃₃F₁₃₂", "other_starts_relaxed_by_dft_lie_higher_by_eV": [0.06], "bonded_neighbours_Å": {"Zr161": "F164 1.88, F146 2.00, F165 2.04, F162 2.07, F141 2.07, F163 2.08"}, "bonds_that_tie_it_to_the_surface_Å": {"Zr161": [2.0, 2.04, 2.07, 2.07, 2.08]}, "bader_charges_e": {"Zr161": 2.88}, "gap_eV": {"r²SCAN+rVV10": 5.35, "HSE06-D3(BJ)": 6.89}, "band_edges_from_the_vacuum_eV": {"r²SCAN+rVV10": {"highest_filled": -10.2, "lowest_empty": -4.84}, "HSE06-D3(BJ)": {"highest_filled": -11.37, "lowest_empty": -4.48}}, "dipole_e_Å": 0.36, "positions_Å": "F141 9.02 8.54 17.37; F146 10.94 7.50 18.76; Zr161 9.47 8.69 19.39; F162 7.69 9.72 19.18; F163 10.50 10.39 18.79; F164 9.75 8.88 21.24; F165 8.31 7.00 19.41"}, {"state": "the surface with 2 C₂H₅ on its Zr atom and 2 F fewer", "formula": "Zr₃₃C₄H₁₀F₁₃₀", "other_starts_relaxed_by_dft_lie_higher_by_eV": [0.25, 0.91, 0.97], "bonded_neighbours_Å": {"Zr161": "F146 2.11, F141 2.17, F163 2.22, F162 2.28, C164 2.19, C171 2.20, C165 2.60, C172 2.62, H168 2.20, H175 2.21"}, "bonds_that_tie_it_to_the_surface_Å": {"Zr161": [2.11, 2.17, 2.22, 2.28]}, "ligands'_bonds_to_metal_atoms_Å": ["C₂H₅: C164–Zr161 2.19, C165–Zr161 2.60, H168–Zr161 2.20", "C₂H₅: C171–Zr161 2.20, C172–Zr161 2.62, H175–Zr161 2.21"], "rise_from_its_starting_place_Å": 0.42, "bader_charges_e": {"Zr161": 2.4, "C164": -0.39, "C171": -0.38, "sum over the ligands": -0.74}, "gap_eV": {"r²SCAN+rVV10": 1.74, "HSE06-D3(BJ)": 2.68}, "dipole_e_Å": 0.72}, {"state": "the surface with 3 C₂H₅ on its Zr atom and 3 F fewer", "formula": "Zr₃₃C₆H₁₅F₁₂₉", "other_starts_relaxed_by_dft_lie_higher_by_eV": [0.65, 0.7, 0.78, 0.79], "bonded_neighbours_Å": {"Zr161": "F146 2.10, F162 2.17, F141 2.18, H174 2.18, H167 2.19, H179 2.31, C170 2.21, C163 2.21, C164 2.60, C171 2.60"}, "bonds_that_tie_it_to_the_surface_Å": {"Zr161": [2.1, 2.17, 2.18]}, "ligands'_bonds_to_metal_atoms_Å": ["C₂H₅: C163–Zr161 2.21, C164–Zr161 2.60, H167–Zr161 2.19", "C₂H₅: C170–Zr161 2.21, C171–Zr161 2.60, H174–Zr161 2.18", "C₂H₅: C177–Zr23 2.25, C177–Zr161 2.91"], "rise_from_its_starting_place_Å": 0.61, "bader_charges_e": {"Zr161": 2.35, "C163": -0.4, "C170": -0.36, "C177": -0.42, "sum over the ligands": -1.17}, "gap_eV": {"r²SCAN+rVV10": 2.08, "HSE06-D3(BJ)": 3.03}, "band_edges_from_the_vacuum_eV": {"r²SCAN+rVV10": {"highest_filled": -6.18, "lowest_empty": -4.1}, "HSE06-D3(BJ)": {"highest_filled": -6.77, "lowest_empty": -3.74}}, "dipole_e_Å": 0.98, "positions_Å": "Zr23 11.19 11.26 16.98; F141 8.04 9.57 18.77; F146 10.64 7.60 18.49; Zr161 9.50 8.52 20.00; F162 8.24 6.88 19.33; C163 11.18 8.41 21.44; C164 10.97 6.91 21.42; H165 11.00 8.86 22.41; H166 12.16 8.70 21.06; H167 10.07 6.57 20.82; H168 10.75 6.48 22.39; H169 11.78 6.37 20.94; C170 8.13 8.44 21.73; C171 8.29 9.94 21.81; H172 8.45 7.91 22.62; H173 7.13 8.13 21.43; H174 9.03 10.36 21.06; H175 8.71 10.29 22.75; H176 7.38 10.49 21.57; C177 11.01 10.87 19.19; C178 11.17 12.02 20.17; H179 9.93 10.60 19.10; H180 11.64 10.02 19.43; H181 10.49 12.85 19.95; H182 12.19 12.42 20.13; H183 10.99 11.72 21.21"}, {"state": "C₂H₆", "formula": "C₂H₆", "bonded_neighbours_Å": {"H1": "C2 1.09"}, "bader_charges_e": {"H1": -0.02, "C2": 0.06}}, {"state": "HF", "formula": "HF", "bonded_neighbours_Å": {"H1": "F2 0.92"}, "bader_charges_e": {"H1": 0.72, "F2": -0.72}}, {"state": "the surface without its Zr atom and 4 F", "formula": "Zr₃₂F₁₂₈", "other_starts_relaxed_by_dft_lie_higher_by_eV": [0.28], "bonded_neighbours_Å": {"F141": "Zr21 1.88", "F160": "Zr23 1.87", "Zr21": "F141 1.88, F142 1.91, F114 2.12, F111 2.14, F127 2.17, F110 2.21, F128 2.25", "Zr30": "F147 1.87, F128 2.02, F117 2.04, F134 2.04, F139 2.05, F109 2.12", "Zr26": "F148 1.87, F118 2.07, F122 2.08, F120 2.08, F125 2.10, F126 2.15, F121 2.20", "Zr22": "8 F at 2.07 to 2.14"}, "gap_eV": {"r²SCAN+rVV10": 5.56, "HSE06-D3(BJ)": 7.06}, "dipole_e_Å": 0.02, "positions_Å": "Zr21 5.99 9.62 17.95; Zr22 8.85 8.41 15.14; Zr26 12.36 7.21 17.04; Zr30 7.30 5.73 17.91; F141 6.92 10.15 19.50; F160 11.33 11.30 18.92"}, {"state": "ZrF(C₂H₅)₃", "formula": "ZrC₆H₁₅F", "other_starts_relaxed_by_dft_lie_higher_by_eV": [0.03], "bonded_neighbours_Å": {"Zr1": "F2 1.91, C17 2.21, C10 2.23, C3 2.23, C18 2.76"}, "bader_charges_e": {"Zr1": 2.28, "F2": -0.71, "C3": -0.44, "C10": -0.45, "C17": -0.43}, "homo_lumo_gap_eV": {"r²SCAN+rVV10": 4.23, "HSE06-D3(BJ)": 5.23}, "positions_Å": "Zr1 9.98 8.59 7.54; F2 9.37 7.47 6.11; C3 8.16 9.23 8.65; C4 7.46 10.30 7.81; H5 8.41 9.61 9.65; H6 7.50 8.37 8.80; H7 8.08 11.19 7.67; H8 6.53 10.65 8.27; H9 7.20 9.93 6.82; C10 11.35 7.38 8.81; C11 12.85 7.64 8.62; H12 11.06 7.58 9.86; H13 11.13 6.32 8.64; H14 13.11 8.69 8.83; H15 13.47 7.03 9.27; H16 13.16 7.44 7.59; C17 11.08 10.39 6.88; C18 11.16 10.97 8.30; H19 12.07 10.11 6.51; H20 10.64 11.09 6.17; H21 12.08 11.51 8.50; H22 11.12 10.20 9.09; H23 10.32 11.65 8.51"}, {"state": "ZrF₄", "formula": "ZrF₄", "bonded_neighbours_Å": {"Zr1": "F5 1.90, F3 1.90, F2 1.90, F4 1.90"}, "bader_charges_e": {"Zr1": 2.75, "F5": -0.69}}, {"state": "Zn(C₂H₅)₂", "formula": "ZnC₄H₁₀", "bonded_neighbours_Å": {"Zn1": "C2 1.93, C9 1.93"}, "bader_charges_e": {"Zn1": 0.78, "C9": -0.31}}, {"state": "ZnF(C₂H₅)", "formula": "ZnC₂H₅F", "bonded_neighbours_Å": {"Zn1": "F2 1.74, C3 1.90"}, "bader_charges_e": {"Zn1": 0.99, "F2": -0.72, "C3": -0.27}}]}, "run_times": ["r²SCAN+rVV10 relaxation in our DFT code, with the learned potential PET-MAD choosing the steps, 15 runs (160 to 183 atoms): 61 to 1,481 s each on 16 vCPUs (AMD EPYC, AMD EPYC 9755, Intel Xeon).", "r²SCAN+rVV10 single point in our DFT code, with a search for lower electronic states, 15 runs (160 to 183 atoms): 142 to 642 s each on 16 vCPUs (AMD EPYC, AMD EPYC 9755, Intel Xeon, Intel Xeon 6975P-C).", "search for low forms with the learned potential PET-MAD and D3(BJ), 9 runs (160 to 183 atoms): 2,182 to 5,109 s each on 16 vCPUs (AMD EPYC, Intel Xeon).", "search for low forms with the learned potential PET-MAD and D3(BJ) (165 atoms): 3,458 s on 32 vCPUs (AMD EPYC).", "rev-vdW-DF2 single point in our DFT code, with a search for lower electronic states, 5 runs (160 to 183 atoms): 96 to 363 s each on 16 vCPUs (AMD EPYC, AMD EPYC 9755, Intel Xeon).", "RPBE single point in our DFT code, with a search for lower electronic states, 5 runs (160 to 183 atoms): 77 to 258 s each on 16 vCPUs (AMD EPYC, AMD EPYC 9755, Intel Xeon).", "HSE06-D3(BJ) single point in our DFT code, with a search for lower electronic states, 3 runs (165 to 183 atoms): 23 to 31 s each on one H100.", "ωB97M-V single point in our DFT code, with a search for lower electronic states, 3 runs (165 to 183 atoms): 72 to 79 s each on one H100.", "search for a molecule's low forms with the learned potential OrbMol-v2, 6 runs (2 to 23 atoms): 11 to 172 s each on 8 vCPUs (AMD EPYC, Intel Xeon).", "r²SCAN+rVV10 relaxation of a molecule in our DFT code, with the learned potential OrbMol-v2 choosing the steps, 7 runs (2 to 23 atoms): 12 to 81 s each on 16 vCPUs (AMD EPYC, Intel Xeon).", "r²SCAN+rVV10 single point of a molecule in our DFT code, with a search for lower electronic states, 5 runs (2 to 15 atoms): 32 to 51 s each on 8 vCPUs (AMD EPYC).", "rev-vdW-DF2 single point of a molecule in our DFT code, with a search for lower electronic states, 5 runs (2 to 15 atoms): 18 to 36 s each on 8 vCPUs (AMD EPYC).", "RPBE single point of a molecule in our DFT code, with a search for lower electronic states, 5 runs (2 to 15 atoms): 9 to 18 s each on 8 vCPUs (AMD EPYC).", "HSE06-D3(BJ) single point of a molecule in our DFT code, with a search for lower electronic states, 2 runs (2 to 8 atoms): 19 to 24 s each on 8 vCPUs (AMD EPYC).", "ωB97M-V single point of a molecule in our DFT code, with a search for lower electronic states, 2 runs (2 to 8 atoms): 65 to 66 s each on 8 vCPUs (AMD EPYC).", "HSE06-D3(BJ) single point in our DFT code, with a search for lower electronic states, 2 runs (160 atoms): 21 to 22 s each on one H200.", "ωB97M-V single point in our DFT code, with a search for lower electronic states, 2 runs (160 atoms): 59 to 61 s each on one H200.", "r²SCAN+rVV10 single point of a molecule in our DFT code, with a search for lower electronic states, 2 runs (23 atoms): 85 to 237 s each on 16 vCPUs (AMD EPYC, Intel Xeon).", "rev-vdW-DF2 single point of a molecule in our DFT code, with a search for lower electronic states (23 atoms): 109 s on 16 vCPUs (Intel Xeon).", "RPBE single point of a molecule in our DFT code, with a search for lower electronic states (23 atoms): 57 s on 16 vCPUs (Intel Xeon).", "HSE06-D3(BJ) single point of a molecule in our DFT code, with a search for lower electronic states (23 atoms): 63 s on 16 vCPUs (AMD EPYC).", "ωB97M-V single point of a molecule in our DFT code, with a search for lower electronic states (23 atoms): 175 s on 16 vCPUs (AMD EPYC).", "HSE06-D3(BJ) single point of a molecule in our DFT code, with a search for lower electronic states, 3 runs (5 to 15 atoms): 10 to 13 s each on one H200.", "ωB97M-V single point of a molecule in our DFT code, with a search for lower electronic states, 3 runs (5 to 15 atoms): 14 to 20 s each on one H200.", "r²SCAN+rVV10 single point of the bulk crystal in our DFT code, with a search for lower electronic states (30 atoms): 18 s on 16 vCPUs (AMD EPYC).", "rev-vdW-DF2 single point of the bulk crystal in our DFT code, with a search for lower electronic states (30 atoms): 11 s on 16 vCPUs (AMD EPYC).", "RPBE single point of the bulk crystal in our DFT code, with a search for lower electronic states (30 atoms): 10 s on 16 vCPUs (AMD EPYC).", "HSE06-D3(BJ) single point of the bulk crystal in our DFT code, with a search for lower electronic states (30 atoms): 23 s on one H200.", "ωB97M-V single point of the bulk crystal in our DFT code, with a search for lower electronic states (30 atoms): 36 s on one H200."]}